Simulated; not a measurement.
{"formula": "(C8H12N2)(C2H2O4)", "space_group": "P-1", "property": "orbital make-up of the electronic states", "method": {"name": "r²SCAN+rVV10, with Löwdin's projections of the states", "program": "our DFT code", "known_error": "In our tests on 61 crystals, our DFT code and VASP agreed within 0.05 eV on a centre and 1 point on a share nine times in ten, but another choice of orbitals often changes a share by 10 to 60% of itself, and typically moves a centre by 0.1 eV, or by 0.3 for an early metal's d and 0.7 for a metal's p."}, "notes": ["Our DFT code projects the states on free atoms' orbitals, made orthogonal by Löwdin's method, and our own script averages over energy, so counts and shares are approximate.", "A shell's centre is the mean energy of the middle 80% of its filled states, over all its element's atoms, and its marks are the means around their 10% and 90% points. Its count includes its share of the bonds, so a formally empty shell has one too.", "Energies are from the valence-band top, and states are counted down to −12 eV. A shell may have gaps between its marks, so its centre is a mean and needn't be a level. Weight in a distant band can pull a mark far out, and the centre too.", "The shares of the highest filled and the lowest empty state are means over any states that are degenerate with them. Those within 0.3 eV can differ, since a flatter band nearby can outweigh that state.", "The rest of the states lies in shells that aren't named, such as most elements' outer s, or in no orbital, as between the atoms.", "The remaining notes are on the crystal's structure and ground state.", "In a crystal of molecules, the gap in r²SCAN+rVV10 was typically 35 to 45% narrower than by G₀W₀ in our tests."], "caution": "Some of these results are doubtful; see the notes after them.", "values": {"filled_shells": {"C 2p": {"electrons_per_atom": 2.7, "centre_eV": -4.9, "lower_mark_eV": -9.1, "upper_mark_eV": -1.8}, "H 1s": {"electrons_per_atom": 0.6, "centre_eV": -4.96, "lower_mark_eV": -10.1, "upper_mark_eV": -2.7}, "O 2p": {"electrons_per_atom": 4.6, "centre_eV": -3.75, "lower_mark_eV": -7.9, "upper_mark_eV": -0.8}, "N 2p": {"electrons_per_atom": 3.5, "centre_eV": -4.18, "lower_mark_eV": -9.4, "upper_mark_eV": -1.1}}, "shares_within_0.3_eV_of_the_valence_band_top_percent": {"O 2p": 73, "C 2p": 16, "N 2p": 4, "H 1s": 2, "the rest": 5}, "shares_within_0.3_eV_of_the_conduction_band_bottom_percent": {"N 2p": 50, "C 2p": 41, "H 1s": 4, "O 2p": 1, "the rest": 4}, "shares_of_the_highest_filled_state_percent": {"O 2p": 71, "C 2p": 14, "N 2p": 7, "H 1s": 1, "the rest": 6}, "shares_of_the_lowest_empty_state_percent": {"N 2p": 51, "C 2p": 37, "H 1s": 5, "O 2p": 1, "the rest": 6}}, "structure": {"cell": {"a": 3.67, "b": 8.268, "c": 8.523, "alpha": 81.48, "beta": 78.39, "gamma": 85.69}, "sites": [["C", "2i", 0.025, 0.4468, 0.0801], ["C", "2i", 0.1451, 0.955, 0.353], ["C", "2i", 0.1864, 0.8526, 0.4954], ["C", "2i", 0.3004, 0.9054, 0.191], ["C", "2i", 0.3843, 0.6892, 0.4917], ["H", "2i", 0.0547, 0.772, 0.8045], ["H", "2i", 0.1957, 0.5993, 0.4757], ["H", "2i", 0.2125, 0.7849, 0.1797], ["H", "2i", 0.2164, -0.0046, 0.0968], ["H", "2i", 0.3824, 0.3106, 0.6104], ["H", "2i", 0.3956, 0.1041, 0.8304], ["H", "2i", 0.4828, 0.6479, 0.604], ["O", "2i", 0.0781, 0.7029, 0.9133], ["O", "2i", 0.1461, 0.5, 0.1838], ["N", "2i", 0.0394, 0.8997, 0.6392]], "relaxed_in": "r²SCAN+rVV10", "starting_structure": "a measured one from the Crystallography Open Database"}, "ground_state": {"method": "r²SCAN+rVV10", "program": "our DFT code", "energy_above_hull_meV_per_atom": 154, "magnetic_order": "none"}, "notes_on_the_results": {"notes": ["What a shell has below the lowest energy that is counted, as in the 2s bands of N, O and F, is left out, so its count can be short. That limit may run through a band here, so the marks and centres of H 1s may depend on it.", "The remaining notes are on the crystal's structure and ground state.", "Its volume ends 6% smaller than in the measured structure from which it began. The calculation leaves out thermal and zero-point expansion.", "Another structure of this formula, in space group P2_1/c, made of separate C₅H₇O₂N molecules, lies 20 meV per atom below the crystal."]}, "run_times": {"this_property": ["Our DFT code, r²SCAN+rVV10 single point with density of states (30 atoms, 63 k-points, 784-point k-mesh for the density of states): 44 s on 16 vCPUs (AMD EPYC)."]}}